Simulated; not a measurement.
{"formula": "BaAu3Al", "space_group": "Immm", "property": "plasma frequency and Fermi velocity", "method": {"name": "r²SCAN", "program": "The DFT code and BoltzTraP2 26.3.1", "known_error": "In our tests on 28 metals, its plasma frequencies missed the measured ones by 13% in the median and were mostly too high, most of all in the magnets Fe and FeSn, at 1.7 and 2.6 times the measured."}, "notes": ["BoltzTraP2 interpolated the bands from 1000 irreducible k-points. The sums over the Fermi surface are at 300 K, without spin–orbit coupling. The plasma frequency is Drude's, unscreened. All electrons are taken to have one mean free path λ, which isn't calculated. Correlations that make electrons heavier are left out."], "structure": {"cell": {"a": 6.932, "b": 8.216, "c": 8.633}, "sites": [["Ba", "4i", 0, 0, 0.2712], ["Au", "4j", 0.5, 0, 0.2482], ["Au", "8n", 0.3006, 0.1776, 0], ["Al", "4g", 0, 0.3374, 0]], "relaxed_in": "r²SCAN", "starting_structure": "a calculated one from the Alexandria database"}, "values": {"plasma_frequency_eV": 3.88, "rms_fermi_velocity_1e5_m_per_s": 6.14, "resistivity_times_mean_free_path_1e-16_ohm_m2": 22.0, "lowest_plasma_frequency_eV": 3.32, "highest_plasma_frequency_eV": 4.29, "resistivity_times_mean_free_path_along_best_axis_1e-16_ohm_m2": 18.5, "resistivity_times_mean_free_path_along_worst_axis_1e-16_ohm_m2": 27.6}, "ground_state": {"method": "r²SCAN", "program": "dft", "energy_above_hull_meV_per_atom": 61, "magnetic_order": "none"}, "notes_on_the_results": {"notes": ["The plasma frequency is 4.29 eV along c, 3.95 along a and 3.32 along b, with a root mean square of 3.88. On their own k-mesh, these sums have 0.37 states per eV and atom at the Fermi level.", "The resistivity times λ is 18.5 × 10⁻¹⁶ Ω m² along c, 21.8 along a and 27.6 along b, with a harmonic mean of 22.0."]}, "run_times": {"this_property": ["r²SCAN single point with band energies, 7 runs (10 atoms, 192 k-points): from 9 s (bands at 58 k-points) to 36 s (bands at 1,000 k-points) on 16 vCPUs (AMD EPYC), summing to 2.6 min.", "BoltzTraP2, band interpolation and Boltzmann transport, 4 runs (10 atoms, 5 bands): from 3 s (58 irreducible k-points) to 11 s (1,000 irreducible k-points) on 4 vCPUs (AMD EPYC), summing to 24 s.", "Together these used 44 vCPU-minutes."]}}